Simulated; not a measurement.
{"material": "Hf0.5Zr0.5O2 with Gd on 6.25% of the cation sites and Ta on 6.25% of the cation sites, stress-free", "series": ["Hf0.5Zr0.5O2 with 2 X on cation sites and 2 Ta on cation sites, in a cell of 32 formula units, stress-free: the element X changes", "Hf0.5Zr0.5O2 with n Gd on cation sites and n Ta on cation sites, in a cell of 32 formula units, stress-free: the number n changes", "Fluorite oxides with 2 Gd on cation sites and 2 Ta on cation sites, in a cell of 32 formula units, stress-free: the host changes"], "method": "Plane-wave PAW DFT in our DFT code, with static nuclei, in a neutral periodic cell of 32 formula units, Hf14Zr14Gd2Ta2O64. Structures were searched with the learned potential PET-MAD, which also proposed the steps, and relaxed on r²SCAN+rVV10's forces at the k-point (¼, ¼, ¼). Values in r²SCAN, PBEsol and LDA are each relaxed again in that functional, on its own lattice, and HSE06's are single points on the r²SCAN+rVV10 structures. Energies, gaps and charges are taken on four k-points that include Γ, after a search for lower electronic states, which also tries spin in the main method, and in the others if the gap is narrow. A gap is between the last filled and the first empty level there, a defect's included. The smooth cutoff is centred at 570 eV, or 510 eV in HSE06. The cell's edges are free and its angles held, but for the monoclinic phase's own. The polar phase's long axis is a, its polar and spacer layers alternate along b, and its polar axis is c. Space groups are those of the pure oxides. Each phase was tested for a plateau by relaxing its atoms further, towards 0.001 eV/Å, and then its cell if they moved, and any fall of over 0.5 meV per formula unit was kept. The cations are in one fixed quasi-random arrangement. The 4f shell of Gd is held in the core. Coordinations are Hoppe's effective ones, with their weighted bond lengths. The search for the tetragonal phase leans against forms in which Hf and Zr lose their eighth bond, and of two searches for a sevenfold phase, one that keeps it whole is preferred to one that half collapses. Two cells' levels are lined up by the mean electrostatic potential at their O atoms. There is no vibrational, surface or interface energy.", "known_errors": ["The checks against measurements give mean differences, for r²SCAN+rVV10 unless another method is named. Our marks were set beforehand. A value's is in brackets, and changes between compositions or stresses have to be within 50% of their size, with 80% going the right way.", "The polar phase's lattice constants, against measured ones of HfO2 with Ce, Y or Zr and of ZrO2: 0.6% off on 16 values (mark 1%). This met our marks.", "The HSE06 gap, against a film of Hf0.5Zr0.5O2: 6% too high on 1 value (mark 10%). This met our marks.", "The tetragonal phase's energy over the monoclinic's at 0 K, against the heats of that change in hot HfO2 and ZrO2: 28% too high on 2 values (mark 30%); the change is 98% off. This missed our marks.", "Whether the dopants with which one lab found a high remanent polarisation (Y, La, Sr, Ba, Nd, Sm and Er) favour polar over monoclinic HfO2, at 6.25%, more than those with a low one (Al, Ga, In, Mg, Co and Ni): 42 of 42 pairs go the right way. This met our marks. The order within either group wasn't tested.", "Which way HfO2's phases move with more Y, Sr, Ba, Mg or Ce, against experiment: 5 of 6 go the right way. This met our marks. The wrong one is Mg's.", "Other dopants weren't checked, nor the effects of vacancies or strain.", "VASP's r²SCAN+rVV10 differs by 6% on 23 energies (of 36 meV per formula unit on average).", "In undoped crystals, on 33 energies (of 47 meV per formula unit on average), the differences from the RPA are 6% for r²SCAN+rVV10, 33% for r²SCAN, 13% for PBEsol, 35% for LDA and 50% for HSE06.", "A doped cell's stress-free phases are searched twice, the second time harder. So a lower form may remain.", "Another quasi-random arrangement of the dopants changed 84 energies between phases by 24% on average, and 28 meV per formula unit at most."], "doubts": ["Some of these results are doubtful; see the notes after them."], "energy_over_the_polar_phase_meV_per_formula_unit": {"monoclinic (P2₁/c)": {"r²SCAN+rVV10": -29.7, "r²SCAN": -46.4, "PBEsol": -47.7, "LDA": -35.4, "HSE06": -55.9, "methods_agree_on_the_sign": "yes"}, "antipolar orthorhombic (Pbca)": {"r²SCAN+rVV10": -17.1, "r²SCAN": -13.0, "PBEsol": -14.1, "LDA": -16.2, "HSE06": -10.4, "methods_agree_on_the_sign": "yes"}, "tetragonal (P4₂/nmc)": {"r²SCAN+rVV10": 34.1, "r²SCAN": 34.6, "PBEsol": 33.1, "LDA": 22.1, "HSE06": 34.3, "methods_agree_on_the_sign": "yes"}, "non-polar orthorhombic (Pbcn)": {"r²SCAN+rVV10": 79.2, "r²SCAN": 38.6, "PBEsol": 77.3, "HSE06": 15.3, "methods_agree_on_the_sign": "yes among these, but there is no value in LDA"}}, "lowest_of_these": {"r²SCAN+rVV10": "monoclinic", "r²SCAN": "monoclinic", "PBEsol": "monoclinic", "LDA": "monoclinic", "HSE06": "monoclinic"}, "r²SCAN+rVV10_over_the_polar_phase_in_two_other_quasi_random_arrangements_searched_once_meV_per_formula_unit": [{"monoclinic": -33.6, "antipolar": -17.5}, {"monoclinic": -29.3, "antipolar": -16.6, "tetragonal": 41.5, "Pbcn": 62.5}], "changes": {"from": "Hf0.5Zr0.5O2, stress-free", "the monoclinic (P2₁/c) phase's energy over the polar phase's, in meV per formula unit": {"r²SCAN+rVV10": 9.2, "r²SCAN": 9.3, "PBEsol": 8.7, "LDA": 8.8, "HSE06": 9.7, "methods_agree_on_the_sign": "yes"}, "the antipolar orthorhombic (Pbca) phase's energy over the polar phase's, in meV per formula unit": {"r²SCAN+rVV10": -0.3, "r²SCAN": 0.0, "PBEsol": -0.1, "LDA": -0.3, "HSE06": 0.1, "methods_agree_on_the_sign": "too close to tell"}, "the tetragonal (P4₂/nmc) phase's energy over the polar phase's, in meV per formula unit": {"r²SCAN+rVV10": -19.8, "r²SCAN": -21.8, "PBEsol": -17.4, "LDA": -17.1, "HSE06": -19.9, "methods_agree_on_the_sign": "yes"}, "the non-polar orthorhombic (Pbcn) phase's energy over the polar phase's, in meV per formula unit": {"r²SCAN+rVV10": -9.1, "r²SCAN": -7.9, "PBEsol": -8.2, "HSE06": -4.2, "methods_agree_on_the_sign": "yes among these, but there is no value in LDA"}, "the polar phase's gap, in eV": {"r²SCAN+rVV10": -0.39, "r²SCAN": -0.39, "PBEsol": -0.35, "LDA": -0.37, "HSE06": -0.39, "methods_agree_on_the_sign": "yes"}, "the polar phase's last filled and first empty levels, in eV": {"HSE06": [0.02, -0.37]}}, "phases": {"polar orthorhombic (Pca2₁)": {"search": "PET-MAD relaxed 51 starts, of which 51 kept this phase, and r²SCAN+rVV10 refined 2.", "r²SCAN+rVV10": {"a_b_c_A": [5.261, 5.056, 5.078], "volume_per_cation_site_A3": 33.77, "by_element": {"Gd": {"coordination": 6.8, "bond_A": 2.288, "bader_charge_e": 2.21}, "Hf": {"coordination": 6.7, "bond_A": 2.133, "bader_charge_e": 2.73}, "Zr": {"coordination": 6.7, "bond_A": 2.146, "bader_charge_e": 2.69}, "Ta": {"coordination": 6.6, "bond_A": 2.045, "bader_charge_e": 3.04}, "O": {"coordination": 3.4, "bond_A": 2.136, "bader_charge_e": -1.35}}, "mean_anion_shifts_from_fluorite_A": {"tetragonal_along_a": 0.354, "polar_along_c": 0.286, "antipolar_along_c": 0.28}, "rms_shift_from_the_pure_phase_A": 0.08}, "r²SCAN": {"a_b_c_A": [5.277, 5.068, 5.094]}, "PBEsol": {"a_b_c_A": [5.252, 5.051, 5.071]}, "LDA": {"a_b_c_A": [5.206, 5.013, 5.029]}, "gap_eV": {"r²SCAN+rVV10": 4.19, "r²SCAN": 4.19, "PBEsol": 3.68, "LDA": 3.68, "HSE06": 5.33}}, "monoclinic (P2₁/c)": {"search": "PET-MAD relaxed 51 starts, of which 51 kept this phase, and r²SCAN+rVV10 refined 2.", "r²SCAN+rVV10": {"a_b_c_A": [5.281, 5.122, 5.223], "angles_deg": [90.0, 90.0, 99.1], "volume_per_cation_site_A3": 34.88, "by_element": {"Gd": {"coordination": 6.8, "bond_A": 2.277, "bader_charge_e": 2.19}, "Hf": {"coordination": 6.7, "bond_A": 2.128, "bader_charge_e": 2.72}, "Zr": {"coordination": 6.7, "bond_A": 2.142, "bader_charge_e": 2.68}, "Ta": {"coordination": 6.6, "bond_A": 2.045, "bader_charge_e": 3.04}, "O": {"coordination": 3.4, "bond_A": 2.134, "bader_charge_e": -1.35}}}, "r²SCAN": {"a_b_c_A": [5.326, 5.149, 5.216], "angles_deg": [90.0, 90.0, 99.3]}, "PBEsol": {"a_b_c_A": [5.294, 5.127, 5.207], "angles_deg": [90.0, 90.0, 99.5]}, "LDA": {"a_b_c_A": [5.235, 5.08, 5.175], "angles_deg": [90.0, 90.0, 99.4]}, "gap_eV": {"r²SCAN+rVV10": 4.05, "r²SCAN": 4.03, "PBEsol": 3.51, "LDA": 3.52, "HSE06": 5.15}, "last_filled_and_first_empty_levels'_shifts_from_the_polar_phase_eV": {"HSE06": [0.01, -0.17]}}, "antipolar orthorhombic (Pbca)": {"search": "PET-MAD relaxed 51 starts, of which 51 kept this phase, and r²SCAN+rVV10 refined 2.", "r²SCAN+rVV10": {"a_b_c_A": [5.247, 5.028, 5.081], "volume_per_cation_site_A3": 33.52, "by_element": {"Gd": {"coordination": 6.8, "bond_A": 2.291, "bader_charge_e": 2.21}, "Hf": {"coordination": 6.8, "bond_A": 2.136, "bader_charge_e": 2.73}, "Zr": {"coordination": 6.8, "bond_A": 2.148, "bader_charge_e": 2.69}, "Ta": {"coordination": 6.8, "bond_A": 2.052, "bader_charge_e": 3.04}, "O": {"coordination": 3.4, "bond_A": 2.138, "bader_charge_e": -1.35}}}, "r²SCAN": {"a_b_c_A": [5.257, 5.043, 5.097]}, "PBEsol": {"a_b_c_A": [5.24, 5.023, 5.074]}, "LDA": {"a_b_c_A": [5.2, 4.984, 5.031]}, "gap_eV": {"r²SCAN+rVV10": 4.19, "r²SCAN": 4.17, "PBEsol": 3.67, "LDA": 3.68, "HSE06": 5.31}, "last_filled_and_first_empty_levels'_shifts_from_the_polar_phase_eV": {"HSE06": [-0.11, -0.12]}}, "tetragonal (P4₂/nmc)": {"search": "PET-MAD relaxed 51 starts, of which 51 kept this phase, and r²SCAN+rVV10 refined 4.", "r²SCAN+rVV10": {"a_b_c_A": [5.203, 5.09, 5.081], "volume_per_cation_site_A3": 33.64, "by_element": {"Gd": {"coordination": 7.8, "bond_A": 2.336, "bader_charge_e": 2.23}, "Hf": {"coordination": 6.5, "bond_A": 2.133, "bader_charge_e": 2.74}, "Zr": {"coordination": 6.7, "bond_A": 2.155, "bader_charge_e": 2.7}, "Ta": {"coordination": 4.8, "bond_A": 1.954, "bader_charge_e": 3.0}, "O": {"coordination": 3.2, "bond_A": 2.138, "bader_charge_e": -1.35}}, "rms_shift_from_the_pure_phase_A": 0.14, "share_of_Hf_and_Zr_with_eight_bonds_of_those_that_vacancies_allow": 1}, "r²SCAN": {"a_b_c_A": [5.258, 5.099, 5.1]}, "PBEsol": {"a_b_c_A": [5.184, 5.084, 5.072]}, "LDA": {"a_b_c_A": [5.11, 5.047, 5.032]}, "gap_eV": {"r²SCAN+rVV10": 4.35, "r²SCAN": 4.48, "PBEsol": 3.84, "LDA": 3.75, "HSE06": 5.5}, "last_filled_and_first_empty_levels'_shifts_from_the_polar_phase_eV": {"HSE06": [-0.15, 0.02]}}, "non-polar orthorhombic (Pbcn)": {"search": "PET-MAD relaxed 51 starts, of which 51 kept this phase, and r²SCAN+rVV10 refined 2.", "r²SCAN+rVV10": {"a_b_c_A": [5.67, 4.986, 5.197], "volume_per_cation_site_A3": 36.73, "by_element": {"Gd": {"coordination": 5.9, "bond_A": 2.266, "bader_charge_e": 2.23}, "Hf": {"coordination": 5.7, "bond_A": 2.08, "bader_charge_e": 2.73}, "Zr": {"coordination": 5.7, "bond_A": 2.095, "bader_charge_e": 2.7}, "Ta": {"coordination": 5.6, "bond_A": 1.985, "bader_charge_e": 3.05}, "O": {"coordination": 2.8, "bond_A": 2.084, "bader_charge_e": -1.35}}}, "r²SCAN": {"a_b_c_A": [5.739, 4.97, 5.233]}, "PBEsol": {"a_b_c_A": [5.696, 4.969, 5.201]}, "gap_eV": {"r²SCAN+rVV10": 4.69, "r²SCAN": 4.69, "PBEsol": 4.19, "HSE06": 5.83}, "last_filled_and_first_empty_levels'_shifts_from_the_polar_phase_eV": {"HSE06": [-0.32, 0.19]}}}, "r²SCAN+rVV10_structure_of_the_polar_phase": {"cell_A": [[10.522, 0.0, 0.0], [0.0, 10.113, 0.0], [0.0, 0.0, 10.157]], "fractional_positions": {"Gd": "0.0112 0.0067 0.0006; 0.5118 0.5034 0.4997", "Hf": "0.0170 0.0090 0.5006; 0.9851 0.2412 0.7488; 0.0164 0.5087 0.5001; 0.9832 0.7415 0.2539; 0.2669 0.2386 0.4968; 0.2652 0.7438 0.5023; 0.4857 0.2409 0.2503; 0.4839 0.2396 0.7517; 0.5163 0.5078 0.0006; 0.4856 0.7412 0.2495; 0.7355 0.0100 0.7517; 0.7660 0.2444 0.0020; 0.7681 0.2400 0.5017; 0.7666 0.7413 0.9991", "Zr": "0.9853 0.2432 0.2526; 0.0136 0.5088 0.9997; 0.9819 0.7409 0.7488; 0.2350 0.0082 0.2490; 0.2346 0.0106 0.7486; 0.2641 0.2411 0.9973; 0.2343 0.5079 0.7512; 0.2678 0.7422 0.9980; 0.5168 0.0090 0.0006; 0.5148 0.0081 0.4972; 0.7356 0.0109 0.2498; 0.7348 0.5104 0.2498; 0.7338 0.5067 0.7501; 0.7647 0.7422 0.4997", "Ta": "0.2330 0.5102 0.2488; 0.4855 0.7417 0.7495", "O": "0.1374 0.1523 0.1314; 0.1186 0.1435 0.3773; 0.1325 0.1451 0.6233; 0.1246 0.1538 0.8695; 0.0702 0.4182 0.1884; 0.1883 0.4130 0.4220; 0.0683 0.4096 0.6784; 0.1852 0.4140 0.9330; 0.1411 0.6411 0.1298; 0.1160 0.6428 0.3746; 0.1354 0.6427 0.6236; 0.1157 0.6434 0.8761; 0.0735 0.9045 0.1945; 0.1862 0.9110 0.4375; 0.0678 0.9094 0.6801; 0.1940 0.9067 0.9245; 0.3843 0.1133 0.1246; 0.3676 0.0966 0.3745; 0.3833 0.1072 0.6241; 0.3691 0.1049 0.8749; 0.3137 0.3531 0.1851; 0.4300 0.3225 0.4245; 0.3205 0.3449 0.6725; 0.4319 0.3413 0.9300; 0.3821 0.6009 0.1282; 0.3536 0.6100 0.3681; 0.3835 0.6189 0.6348; 0.3707 0.6082 0.8751; 0.3245 0.8438 0.1727; 0.4356 0.8349 0.4309; 0.3238 0.8412 0.6830; 0.4419 0.8364 0.9215; 0.6333 0.1464 0.1248; 0.6170 0.1444 0.3741; 0.6340 0.1401 0.6259; 0.6148 0.1457 0.8763; 0.5650 0.4099 0.1812; 0.6931 0.4040 0.4243; 0.5713 0.4051 0.6950; 0.6844 0.4144 0.9375; 0.6312 0.6450 0.1223; 0.6228 0.6528 0.3706; 0.6313 0.6540 0.6342; 0.6115 0.6488 0.8736; 0.5679 0.9102 0.1820; 0.6845 0.9136 0.4347; 0.5631 0.9031 0.6877; 0.6873 0.9136 0.9330; 0.8764 0.1158 0.1324; 0.8688 0.1062 0.3784; 0.8857 0.1038 0.6263; 0.8590 0.1156 0.8702; 0.8230 0.3489 0.1757; 0.9389 0.3380 0.4346; 0.8187 0.3396 0.6789; 0.9372 0.3391 0.9306; 0.8857 0.6115 0.1249; 0.8695 0.6044 0.3758; 0.8827 0.6045 0.6235; 0.8634 0.5991 0.8759; 0.8202 0.8439 0.1763; 0.9336 0.8400 0.4308; 0.8158 0.8429 0.6797; 0.9290 0.8259 0.9234"}}, "notes_on_the_results": {"doubts": ["Of the Hf and Zr that could have eight bonds in the tetragonal cell, fewer keep them in r²SCAN (68%) than in r²SCAN+rVV10 (100%). So that cell has distorted there, and part of the difference between the functionals is one of structure.", "In LDA, the Pbcn phase relaxed to a structure nearer to the tetragonal phase. It ended 0.14 Å rms from the pure tetragonal phase, with 0 atoms over 0.7 Å from its sites, and 11% of the way to the polar phase."]}, "run_times": ["one phase's search with PET-MAD, and its r²SCAN+rVV10 relaxations in our DFT code, 3 runs (96 atoms): 240 to 278 s each on 4 vCPUs (AMD EPYC).", "one phase's search with PET-MAD, and its r²SCAN+rVV10 relaxations in our DFT code, 17 runs (96 atoms): 192 to 773 s each on 8 vCPUs (AMD EPYC).", "tighter r²SCAN+rVV10 relaxations of the phases in our DFT code, 13 runs (96 atoms): 57 to 148 s each on 8 vCPUs (AMD EPYC, Intel Xeon).", "r²SCAN+rVV10 single points in our DFT code, with a search for lower electronic states and Bader charges (96 atoms): 992 s on 16 vCPUs (AMD EPYC).", "the phases, bands and saddle relaxed again in r²SCAN, in our DFT code, with steps from PET-MAD (96 atoms): 2,686 s on 8 vCPUs (AMD EPYC).", "tighter r²SCAN relaxations of the phases in our DFT code (96 atoms): 314 s on 8 vCPUs (AMD EPYC).", "r²SCAN single points in our DFT code, with a search for lower electronic states (96 atoms): 493 s on 16 vCPUs (AMD EPYC).", "the phases, bands and saddle relaxed again in PBEsol, in our DFT code, with steps from PET-MAD (96 atoms): 1,521 s on 8 vCPUs (AMD EPYC).", "tighter PBEsol relaxations of the phases in our DFT code (96 atoms): 305 s on 8 vCPUs (AMD EPYC).", "PBEsol single points in our DFT code, with a search for lower electronic states (96 atoms): 367 s on 16 vCPUs (AMD EPYC).", "the phases, bands and saddle relaxed again in LDA, in our DFT code, with steps from PET-MAD (96 atoms): 3,094 s on 8 vCPUs (AMD EPYC).", "tighter LDA relaxations of the phases in our DFT code (96 atoms): 150 s on 8 vCPUs (AMD EPYC).", "LDA single points in our DFT code, with a search for lower electronic states (96 atoms): 428 s on 16 vCPUs (Intel Xeon).", "HSE06 single points in our DFT code, with a search for lower electronic states (96 atoms): 86 s on one H200.", "r²SCAN+rVV10 single points in our DFT code, with a search for lower electronic states, 3 runs (96 atoms): 117 to 206 s each on 16 vCPUs (AMD EPYC).", "HSE06 single points in our DFT code, with a search for lower electronic states (96 atoms): 81 s on one H100."]}